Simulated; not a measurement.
{"subject": "Segregation of S to the coherent interface of Cu(111) with two sheets of h-BN", "series": ["Guests at the coherent interface of Cu(111) with two sheets of h-BN, in which the guest changes", "S at the interfaces of Cu (fcc), in which the other material or the faces that meet changes"], "method": "Plane-wave PAW r²SCAN+rVV10, at a cutoff of 510 eV, with no spin–orbit coupling, zero-point energy or entropy. The periodic cell has 132 sites and one guest for every 0.66 nm² of the interface, 8.7 Å from its images. Its size is fixed, and its second interface, whose atoms are held, is 15.4 Å away across the Cu. The learned potential PET-MAD proposed forms at the interface from 37 starts. r²SCAN+rVV10 relaxed 6 of those forms, mostly the likeliest to be lowest. The perfect crystal, in a cell of 108 sites, was searched likewise. The starts had the guest both on sites and in holes, and an atom that it replaces goes to the perfect crystal. A guest beside a vacancy wasn't tried, and a large one may lie lower there. Nor was it tried on the sites of the BN or inside that, where it may lie lower. Relaxations ran to 0.015 eV/Å, looser than the program's default, on 6 k-points with a Gaussian smearing of 0.25 eV. Each energy is a single point on 37 k-points, at a smearing of 0.15 eV, with a search for lower electronic states, extrapolated to no smearing. In those the program solves a few k-points and interpolates to the rest, which isn't its default, and the search's trials take a coarser mesh. The other cells' meshes are about as dense. The other methods are such single points on r²SCAN+rVV10's lowest structures, scaled to their own volume of Cu: rev-vdW-DF2 (480 eV, lengths × 1.0138) and RPBE+D4 (480 eV, lengths × 0.998). Neighbours are an element's atoms up to 1.25 times as far as its nearest. A segregation energy is a form's energy less that of the guest's lowest form in the perfect crystal, so a negative one means that the interface binds it. Whether the guest would dissolve or precipitate isn't tested.", "known_errors": "In our tests on 6 cases at interfaces, twice the area moved the lowest segregation energy by 0.04 eV on average (8% of the mean size, and at most 0.11 eV), and the change in the work of separation by 0.07 eV on average (8% of the mean size, and at most 0.18 eV). Harder searches on other potentials found a form over 0.05 eV lower, in the bulk or at the interface, in none of 20 random cases, and on the faces in 4 of 20. None of those tests had a compound wire or SiO2. ", "lab_check": "Too few measurements could be compared to pass or fail our segregation energies at interfaces. Against the only one, a loosely measured enthalpy at Al's interface with Al₂O₃, r²SCAN bound the guest too weakly, by 57% of the measured size.", "clean_interface": {"method": "r²SCAN+rVV10", "surface_cells_of_wire_and_partner": [1, 1], "angle_between_their_shortest_lattice_vectors_deg": 0.0, "wire_strain_percent": 0, "partner_principal_strains_percent": [0.7, 0.7], "wire_thickness_A": 15.4, "partner_thickness_A": 6.4, "wire_atoms_in_a_full_layer": 12, "wire_atoms_added_at_the_interface": 0, "wires_outer_layers": [{"atoms": 12, "spacing_from_the_partners_first_layer_A": 3.12}], "pairs_across_the_interface": {"Cu-B": {"shortest_A": 3.44}, "Cu-N": {"shortest_A": 3.13}}, "work_of_separation_J_m2": 0.53, "work_of_parting_one_layer_within_the_wire_J_m2": 3.28, "found_by": "learned potentials' searches over translations and the number of the wire's atoms, with the lowest forms relaxed in r²SCAN+rVV10. The orientation and termination were chosen, and the interface was kept sharp."}, "in_the_perfect_crystal": [{"form": "in place of Cu", "r²SCAN+rVV10": {"site_without_the_guest": {"neighbours": "12 Cu at a mean 2.52 Å", "Voronoi_volume_A3": 11.3}, "guest_to_neighbours_A": {"Cu": [2.54, 2.54, 2.54, 2.54, 2.55, 2.55, 2.55, 2.55, 2.55, 2.55, 2.56, 2.56]}, "guest_Voronoi_volume_A3": 11.7, "largest_move_of_the_host_A": 0.04, "guest_Bader_charge_e": -0.74}}], "at_the_interface": [{"form": "in place of Cu, 1.6 Å from the plane (the roomiest site)", "such_places_per_nm2": 18.22, "r²SCAN+rVV10": {"site_without_the_guest": {"neighbours": "9 Cu at a mean 2.51 Å, 1 N at a mean 3.13 Å and 6 B at a mean 3.85 Å", "Voronoi_volume_A3": 13.8}, "guest_to_neighbours_A": {"Cu": [2.53, 2.53, 2.53, 2.53, 2.53, 2.53, 2.6, 2.6, 2.6], "N": [3.12], "B": [3.38, 3.38, 3.39, 4.18, 4.18, 4.19]}, "guest_Voronoi_volume_A3": 14.4, "largest_move_of_the_host_A": 0.11, "guest_Bader_charge_e": -0.79, "segregation_energy_eV": -1.53}}, {"form": "interstitial, 0.5 Å from the plane", "such_places_per_nm2": 18.22, "r²SCAN+rVV10": {"nearest_site_of_the_clean_cell_A": 1.78, "guest_to_neighbours_A": {"Cu": [2.11, 2.12, 2.12], "B": [2.79, 2.79, 2.82], "N": [2.85, 2.87, 2.87]}, "guest_Voronoi_volume_A3": 14.4, "largest_move_of_the_host_A": 0.41, "guest_Bader_charge_e": -0.64, "segregation_energy_eV": -0.49}}, {"form": "interstitial, 0.4 Å from the plane", "such_places_per_nm2": 18.22, "r²SCAN+rVV10": {"nearest_site_of_the_clean_cell_A": 1.83, "guest_to_neighbours_A": {"Cu": [2.12, 2.12, 2.12], "B": [2.31], "N": [2.8, 2.8, 2.81]}, "guest_Voronoi_volume_A3": 14.2, "largest_move_of_the_host_A": 0.39, "guest_Bader_charge_e": -0.66, "segregation_energy_eV": -0.43}}, {"form": "in place of Cu, 3.6 Å from the plane (the tightest site)", "such_places_per_nm2": 18.22, "r²SCAN+rVV10": {"site_without_the_guest": {"neighbours": "12 Cu at a mean 2.51 Å", "Voronoi_volume_A3": 11.2}, "guest_to_neighbours_A": {"Cu": [2.38, 2.38, 2.38, 2.54, 2.54, 2.54, 2.54, 2.54, 2.54, 2.77, 2.77, 2.77]}, "guest_Voronoi_volume_A3": 11.7, "largest_move_of_the_host_A": 0.1, "guest_Bader_charge_e": -0.74, "segregation_energy_eV": -0.06}}, {"form": "on a site of Cu, whose atom it has pushed into a hole, 1.6 Å from the plane", "such_places_per_nm2": 18.22, "r²SCAN+rVV10": {"site_without_the_guest": {"neighbours": "9 Cu at a mean 2.51 Å, 1 N at a mean 3.13 Å and 6 B at a mean 3.85 Å", "Voronoi_volume_A3": 13.8}, "guest_off_that_site_A": 0.55, "guest_to_neighbours_A": {"Cu": [2.22, 2.22, 2.25, 2.44, 2.47, 2.55]}, "guest_Voronoi_volume_A3": 13.5, "largest_move_of_the_host_but_for_the_pushed_atom_A": 0.4, "guest_Bader_charge_e": -0.78, "segregation_energy_eV": 0.02}}], "lowest_form": {"segregation_energy_eV": {"r²SCAN+rVV10": -1.53, "rev-vdW-DF2": -1.27, "RPBE+D4": -1.46}, "agreement": "The methods agree on the sign. In r²SCAN+rVV10, rev-vdW-DF2 and RPBE+D4 the interface binds the guest. They span 0.26 eV, or 17% of the largest."}, "cohesion": {"method": "The cell is parted between its two materials by 13 Å of vacuum, with a dipole correction, and relaxed. The change in the work of separation is the guest's energy on the faces less that in its lowest form at the interface (Rice and Wang's measure), so a positive one strengthens it and a negative one embrittles it. This is ideal brittle parting, with no plasticity, and it matters only as far as the guest gathers there. r²SCAN+rVV10 relaxed 5 of the potential's forms on the faces. The two materials stay joined at the cell's second interface.", "lab_check": "This sort missed its lab check, of the sign of a guest's effect on adhesion. With the guest in the lowest form that counted on either face, r²SCAN (in some cases r²SCAN+rVV10) had the right sign in 12 of 13 cases where it lowers a measured adhesion, and in 6 of 11 where it raises one (3 of 11 before we found values on oxides' faces unsound, and stopped counting them). With the guest kept on the wire's face those were 9 of 13 and 9 of 11. Most of the measurements are loose, and a bare face can be far more reactive than a real one.", "with_the_guest_on_the_face_of_the_wire": {"form": "added, 1.6 Å beyond the outermost plane of the face of Cu", "r²SCAN+rVV10": {"guest_to_neighbours_A": {"Cu": [2.2, 2.21, 2.21]}, "largest_move_of_the_host_A": 0.11, "guest_Bader_charge_e": -0.63, "change_in_work_function_eV": 0.28, "segregation_energy_eV": -2.19}, "change_in_work_of_separation_eV_per_guest": {"r²SCAN+rVV10": -0.66, "rev-vdW-DF2": -0.57, "RPBE+D4": -0.45}, "at_this_coverage": {"r²SCAN+rVV10": {"J_m2": -0.16, "percent_of_the_clean_work": -30.3}}, "agreement": "The methods agree on the sign. In r²SCAN+rVV10, rev-vdW-DF2 and RPBE+D4 it lowers the work of separation of the interface. They span 0.21 eV, or 32% of the largest."}, "with_the_guest_on_the_face_of_the_other_material": {"form": "added, 2.0 Å beyond the outermost plane of the face of BN", "r²SCAN+rVV10": {"guest_to_neighbours_A": {"N": [1.89], "B": [2.45, 2.45, 2.45]}, "largest_move_of_the_host_A": 0.13, "guest_Bader_charge_e": -0.22, "change_in_work_function_eV": 0.84, "segregation_energy_eV": 1.75}, "change_in_work_of_separation_eV_per_guest": {"r²SCAN+rVV10": 3.28, "rev-vdW-DF2": 2.94, "RPBE+D4": 3.24}, "at_this_coverage": {"r²SCAN+rVV10": {"J_m2": 0.8, "percent_of_the_clean_work": 150.6}}, "agreement": "The methods agree on the sign. In r²SCAN+rVV10, rev-vdW-DF2 and RPBE+D4 it raises the work of this parting, which isn't the easiest. They span 0.34 eV, or 10% of the largest."}}, "structure": {"about": "The lowest form at the interface, relaxed in r²SCAN+rVV10, in Å, from the guest outwards. The interface is normal to z.", "cell": [[7.552, 4.36, 0.0], [-7.552, 4.36, 0.0], [-1.259, 0.727, 21.776]], "atoms": "S 0.00 0.00 0.00; Cu -1.26 2.19 -0.09; Cu -2.53 0.00 -0.09; Cu 1.26 2.19 -0.10; Cu 2.53 0.00 -0.09; Cu 1.27 -2.19 -0.09; Cu -1.27 -2.19 -0.10; Cu 1.25 0.72 -2.16; Cu -1.25 0.72 -2.16; Cu 0.00 -1.45 -2.16; N 0.01 0.00 3.12; B -1.24 0.72 3.06; B 0.01 -1.45 3.06; B 1.27 0.72 3.06; Cu 0.00 2.92 -2.16; Cu -2.53 -1.46 -2.16; Cu 2.53 -1.46 -2.16; N -2.50 0.00 3.02; N -1.25 2.18 3.02; N -1.25 -2.18 3.02; N 1.27 2.18 3.02; N 1.27 -2.18 3.02; N 2.53 0.00 3.02; B -2.51 -1.46 3.01; B 0.01 2.90 3.01; B 2.53 -1.46 3.01; Cu -3.77 -2.18 -0.12; Cu 3.78 -2.18 -0.12; Cu -3.76 0.71 -2.14; Cu 3.76 0.71 -2.14; Cu 2.50 2.90 -2.14; Cu 1.26 -3.62 -2.14; Cu -1.26 -3.62 -2.14; Cu 0.00 1.45 -4.21; Cu 1.26 -0.73 -4.20; Cu -1.26 -0.73 -4.21; B -3.76 0.72 3.00; B -2.50 2.90 3.00; B -1.25 -3.64 3.00; B 3.79 0.72 3.00; Cu -5.03 0.00 -0.10; Cu 5.03 0.00 -0.10; Cu -2.51 1.45 -4.19; Cu 2.52 1.45 -4.19; Cu 0.00 -2.91 -4.19; N -3.76 2.18 3.01; N -3.76 -2.18 3.01; Cu 5.05 -1.46 -2.14; Cu -3.78 -0.73 -4.19; Cu 3.79 -0.73 -4.19; Cu 2.53 -2.91 -4.19; N -5.02 0.00 3.00; N 5.05 0.00 3.00; B -5.02 -1.46 3.00; Cu 0.00 0.00 -6.26; B 0.01 -0.01 6.27; N -1.25 0.72 6.27; N 1.27 0.72 6.27; N 0.01 -1.46 6.27; Cu 5.03 1.45 -4.19; Cu 1.26 2.18 -6.25; Cu -1.26 2.18 -6.25; Cu -1.26 -2.18 -6.25; Cu -2.52 0.00 -6.25; Cu 2.52 0.00 -6.25; Cu 1.26 -2.18 -6.25; B -1.25 2.17 6.27; B -2.51 -0.01 6.27; B 1.27 2.17 6.27; B -1.25 -2.19 6.27; B 2.53 -0.01 6.27; B 1.27 -2.19 6.27; N 0.01 2.90 6.27; N -2.51 -1.46 6.27; N 2.53 -1.46 6.27; B -6.28 0.72 3.00; N -2.51 2.90 6.27; N -3.77 0.72 6.27; N 2.53 2.90 6.27; N 3.79 0.72 6.27; Cu 7.55 0.00 -0.12; Cu -6.29 -0.72 -4.19; Cu 6.29 -0.72 -4.19; Cu 3.78 2.18 -6.25; Cu 3.78 -2.18 -6.25; B -3.76 2.17 6.27; B 0.01 4.35 6.27; B 3.79 2.17 6.27; Cu -5.03 0.00 -6.25; Cu 5.04 0.00 -6.25; B -5.02 -0.01 6.27; B 5.05 -0.01 6.27; N -7.54 0.00 3.01; Cu -1.26 0.72 -8.31; Cu 1.27 0.72 -8.31; Cu 0.01 -1.46 -8.31; Cu 0.01 2.90 -8.30; Cu -2.51 -1.46 -8.30; Cu 2.52 -1.46 -8.31; N -6.28 0.72 6.27; N 6.30 0.72 6.27; Cu -3.77 0.72 -8.31; Cu 2.52 2.90 -8.31; Cu 3.78 0.72 -8.31; Cu 1.26 -3.64 -8.31; Cu -1.25 0.72 9.39; Cu 1.27 0.72 9.39; Cu 0.01 -1.46 9.39; Cu 7.55 0.00 -6.25; Cu 5.04 -1.46 -8.31; Cu 0.01 2.90 9.39; Cu -2.51 -1.46 9.39; Cu 2.53 -1.46 9.39; Cu -2.51 2.90 9.39; Cu -3.77 0.72 9.39; Cu 2.53 2.90 9.39; Cu 3.79 0.72 9.39; Cu 6.30 0.72 -8.31; Cu 0.01 1.45 -10.35; Cu -1.25 -0.73 -10.35; Cu 1.27 -0.73 -10.35; Cu -2.51 1.45 -10.36; Cu 2.53 1.45 -10.36; Cu 0.01 -2.92 -10.36; Cu -3.77 -0.73 -10.35; Cu 1.27 3.63 -10.36; Cu 3.79 -0.73 -10.36; Cu 2.53 -2.91 -10.36; Cu -6.28 0.72 9.39; Cu 6.30 0.72 9.39; Cu 5.05 1.45 -10.36; Cu 6.30 -0.73 -10.35"}, "run_times": ["r²SCAN+rVV10 stresses of the perfect crystal, for its lattice, in the DFT code (1 atoms): 5 s on 16 vCPUs (AMD EPYC).", "relaxations with the learned potential PET-MAD, which propose the guest's sites, 3 runs (108 to 132 atoms): 115 to 262 s each on 16 vCPUs (AMD EPYC, Intel Xeon).", "r²SCAN+rVV10 relaxation, 19 runs (108 to 133 atoms): 99 to 2,034 s each on 8 vCPUs (AMD EPYC, Intel Xeon).", "r²SCAN+rVV10 single point, with a search for lower electronic states, in the DFT code, 8 runs (108 to 133 atoms): 592 to 1,256 s each on 16 vCPUs (AMD EPYC, Intel Xeon).", "rev-vdW-DF2 stresses of the perfect crystal, for its lattice, in the DFT code (1 atoms): 6 s on 16 vCPUs (AMD EPYC).", "rev-vdW-DF2 single point, with a search for lower electronic states, in the DFT code, 7 runs (108 to 133 atoms): 22 to 46 s each on one H100.", "rev-vdW-DF2 single point, with a search for lower electronic states, in the DFT code (108 atoms): 297 s on 16 vCPUs (AMD EPYC).", "RPBE+D4 stresses of the perfect crystal, for its lattice, in the DFT code (1 atoms): 6 s on 16 vCPUs (AMD EPYC).", "RPBE+D4 single point, with a search for lower electronic states, in the DFT code, 7 runs (108 to 133 atoms): 21 to 38 s each on one H100.", "RPBE+D4 single point, with a search for lower electronic states, in the DFT code (108 atoms): 388 s on 16 vCPUs (Intel Xeon).", "r²SCAN+rVV10 single point, with a search for lower electronic states, in the DFT code, 5 runs (132 to 133 atoms): 53 to 70 s each on one H100."]}